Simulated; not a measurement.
{"formula": "MgScO(BO3)", "space_group": "Pnma", "property": "lattice thermal conductivity", "of": {"temperature_K": 300}, "method": {"name": "the phonons' Boltzmann equation with three-phonon, four-phonon and isotope scattering, and wave-like tunnelling between branches, on forces from r²SCAN", "program": "The DFT code, phono3py 4.13 and FourPhonon 1.3, with our own scripts for the force constants", "known_error": "In our test of r²SCAN near 300 K on 44 crystals that are bonded in three dimensions, it lay typically 13% above single crystals' measured values and 50% above polycrystals', and one in ten was off by a factor of 2."}, "notes": ["The crystal is taken as perfectly ordered, and any mixing of its elements on one kind of site, as in a solid solution, would usually lower the conductivity, and greatly if their masses differ widely.", "The conductivity is a mean over directions, for the perfect lattice as it is at 0 K, whether or not that survives to this temperature.", "The force constants were fitted to the forces in 50 randomly displaced supercells, with Born charges found by perturbation theory with r²SCAN.", "The strongest bonds set the cubic forces' share, which says little of a loosely held atom.", "The carriers' medians are weighted by the heat that each mode carries, and that of the free path needn't be the product of the other two. These medians follow whichever modes still carry the heat, so more scattering can raise them.", "Branches are counted from the lowest at each wavevector.", "The phonons' mesh has 275 wavevectors, and a listed mode's share of the heat is that of all its equivalent wavevectors together. The modes nearest Γ also stand for the longer waves that the mesh misses, so their shares, and those of the lowest frequencies, depend on the mesh.", "Tunnelling between branches is in the conductivity, and is left out of the shares of the heat and of the medians.", "An element's sites are numbered in the order in which the structure lists them.", "Wavevectors q are in the reciprocal axes of the conventional cell.", "The remaining notes are on the crystal's structure and ground state.", "The gap in r²SCAN is typically 20 to 30% too narrow, by our tests."], "caution": "Some of these results are doubtful; see the notes after them.", "values": {"conductivity_W_per_m_K": 6.5, "conductivity_by_axis_W_per_m_K": null, "isotopically_pure_conductivity_W_per_m_K": 6.6, "conductivity_in_100_nm_grains_W_per_m_K": 4.8, "frequency_below_which_heat_is_carried_in_100_nm_grains_cm-1": {"50%": 143, "90%": 310}, "percent_of_heat_by_the_lowest_three_branches_in_100_nm_grains": 42, "lattice_thermal_diffusivity_mm2_per_s": 2.4, "isochoric_heat_capacity_MJ_per_m3_K": 2.67, "heat_carriers": {"median_free_path_nm": 23, "median_speed_km_per_s": 4.0, "median_lifetime_ps": 4.7, "percent_of_heat_capacity_that_carries_half_the_heat": 0.68}, "frequency_below_which_heat_is_carried_cm-1": {"50%": 92, "90%": 282}, "percent_of_heat_by_frequency_cm-1": {"0 to 50": 14, "50 to 100": 42, "100 to 150": 9, "150 to 200": 12, "200 to 250": 9, "250 to 300": 5, "300 to 350": 3, "350 to 400": 2, "over 400": 4}, "percent_of_heat_by_branch": {"1": 16, "2": 21, "3": 19, "4": 5, "5": 2, "6": 2, "7 to 84": 34}, "modes_that_carry_the_most_heat": [{"branch": 3, "at": "q = (1/5, 0, 0)", "equivalent_wavevectors": 2, "frequency_cm-1": 65, "speed_km_per_s": 9.1, "lifetime_ps": 23, "percent_of_heat": 5.3}, {"branch": 2, "at": "q = (1/5, 1/11, 0)", "equivalent_wavevectors": 4, "frequency_cm-1": 58, "speed_km_per_s": 4.9, "lifetime_ps": 29, "percent_of_heat": 4.3}, {"branch": 3, "at": "q = (0, 1/11, 1/5)", "equivalent_wavevectors": 4, "frequency_cm-1": 93, "speed_km_per_s": 7.6, "lifetime_ps": 9.5, "percent_of_heat": 3.4}, {"branch": 2, "at": "q = (1/5, 1/11, 1/5)", "equivalent_wavevectors": 8, "frequency_cm-1": 69, "speed_km_per_s": 4.9, "lifetime_ps": 12, "percent_of_heat": 3.0}, {"branch": 2, "at": "q = (0, 1/11, 0)", "equivalent_wavevectors": 2, "frequency_cm-1": 38, "speed_km_per_s": 4.1, "lifetime_ps": 43, "percent_of_heat": 3.0}, {"branch": 4, "at": "q = (1/5, 0, 1/5)", "equivalent_wavevectors": 4, "frequency_cm-1": 92, "speed_km_per_s": 8.6, "lifetime_ps": 7.6, "percent_of_heat": 2.9}, {"branch": 1, "at": "q = (0, 0, 1/5)", "equivalent_wavevectors": 2, "frequency_cm-1": 28, "speed_km_per_s": 3.9, "lifetime_ps": 65, "percent_of_heat": 2.9}, {"branch": 3, "at": "q = (0, 1/11, 0)", "equivalent_wavevectors": 2, "frequency_cm-1": 75, "speed_km_per_s": 7.7, "lifetime_ps": 8.7, "percent_of_heat": 2.1}], "heat_capacity_weighted_anharmonic_linewidth_percent_of_frequency": 2.4, "cubic_forces_at_classical_thermal_displacements_percent_of_harmonic": 13, "four_phonon_percent_of_heat_carrying_phonons_scattering": 11, "tunnelling_percent_of_conductivity": 10}, "structure": {"cell": {"a": 9.483, "b": 3.23, "c": 9.336}, "sites": [["Mg", "4c", 0.0961, 0.25, 0.1889], ["Sc", "4c", 0.112, 0.25, 0.5887], ["B", "4c", 0.1785, 0.25, 0.8759], ["O", "4c", 0.0139, 0.25, 0.3878], ["O", "4c", 0.0367, 0.25, 0.8502], ["O", "4c", 0.234, 0.25, 0.0129], ["O", "4c", 0.2655, 0.25, 0.756]], "relaxed_in": "r²SCAN", "starting_structure": "a calculated one from the Open Quantum Materials Database"}, "ground_state": {"method": "r²SCAN", "program": "dft", "energy_above_hull_meV_per_atom": 0, "magnetic_order": "none"}, "notes_on_the_results": {"notes": ["The values by direction aren't settled, since the mesh of phonons is too coarse for them.", "The conductivity would be 14% higher without four-phonon scattering, and unchanged in the relaxation-time approximation.", "Our own correction for the longest sound waves, which phono3py's mesh samples poorly, gives 15% of the conductivity.", "The grains' walls are taken to scatter every phonon. The conductivity in grains includes 0.65 W/(m K) of tunnelling, which was calculated again with the walls' scattering added to the modes' widths.", "Tunnelling isn't calculated again for the mean values without four-phonon scattering and with one isotope of each element, but is held at 0.65 W/(m K).", "By the fitted force constants, the lowest optical mode at Γ is 103 cm⁻¹, moving the atoms mostly along b, with 44% of its kinetic energy on Sc, 38% on O (18% on O2 and 13% on O1) and 18% on Mg; and the lowest mode of the waves that double the cell, at q = (1/2, 0, 0), is 63 cm⁻¹, moving the atoms mostly along b, with 44% of its kinetic energy on O (13% on O2 and 11% on O1), 33% on Sc and 17% on Mg. A mode can be low because its atoms are heavy, so these shares needn't show which atom is held most loosely.", "A separate calculation of its harmonic spectrum, by frozen waves, found no imaginary mode at its own wavevectors.", "The remaining notes are on the crystal's structure and ground state.", "Learned potentials relaxed some other structures of this formula and put them higher, and DFT didn't calculate them, so one may still be lower."]}, "run_times": {"this_property": ["Drawing of randomly displaced supercells: 2 s on 4 vCPUs (AMD EPYC).", "r²SCAN single point, 54 runs: from 9 s (112 atoms, 4 k-points) to 28 s (140 atoms, 2×2×2 k-mesh) on 16 vCPUs (AMD EPYC), summing to 14 min.", "r²SCAN DFPT permittivity and Born charges with their ground state (28 atoms, 32 k-points, further k-points of its own for the field's response): 12 s on 16 vCPUs (AMD EPYC).", "phono3py and FourPhonon, phonon Boltzmann transport with three-phonon scattering and randomly sampled four-phonon processes, after a fit of force constants to given forces (28 atoms, 275 three-phonon q-points): 6.9 min on 16 vCPUs (AMD EPYC).", "Together these used 5.6 vCPU-hours."]}}